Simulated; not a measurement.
{"formula": "K3DyY2S6", "space_group": "C2/m", "property": "effective masses", "method": {"name": "r²SCAN+rVV10 without spin–orbit coupling or phonons, as the bare bands' conductivity masses, averaged over each edge's carriers at 300 K", "program": "Our DFT code and BoltzTraP2 26.3.1", "known_error": "We have no test with 4f electrons in the core, and in our tests against HSE06 with spin–orbit coupling, r²SCAN's mean masses were 8% off for the electrons of 12 semiconductors and 13% off for the holes of nine, which were mostly too light."}, "notes": ["A carrier's mass is the harmonic mean over directions.", "The distance to the next band is the least at one k-point, among the states within 0.1 eV of the edge.", "Real 4f levels, which are left out, can lie within the gap, and then take the place of a band edge.", "Coordinates of k are in the reciprocal axes of the conventional cell.", "The remaining notes are on the crystal's structure and ground state.", "Dy is calculated as trivalent, with its 4f electrons held in the core, so their moment and levels are left out. Its PAW file is pslibrary's, regenerated with an added f projector that was set by agreement with VASP.", "The gap in r²SCAN+rVV10 is usually too narrow, but the 4f levels that are left out, above all Pr's and Tb's, can really lie inside a wide gap, and make the real one narrower still."], "values": {"electron_mass_mₑ": 0.56, "electron_masses_by_direction_mₑ": {"along a": 0.51, "along b": 0.51, "normal to the ab plane": 0.72}, "electron_density_of_states_mass_mₑ": 1.4, "effective_density_of_conduction_states_at_300_K_per_cm3": 4.2e+19, "conduction_bottom_at": "zone-boundary point k = (0, 1, 0)", "distance_to_the_next_conduction_band_eV": 0.47, "hole_mass_mₑ": 0.9, "hole_masses_by_direction_mₑ": {"along b": 0.65, "along a": 0.65, "normal to the ab plane": 3.8}, "hole_density_of_states_mass_mₑ": 1.7, "effective_density_of_valence_states_at_300_K_per_cm3": 5.5e+19, "valence_top_at": "Γ", "distance_to_the_next_valence_band_eV": 0.0}, "structure": {"cell": {"a": 6.966, "b": 12.067, "c": 7.629, "beta": 107.73}, "sites": [["K", "2a", 0, 0, 0], ["K", "4g", 0, 0.3333, 0], ["Dy", "2d", 0, 0.5, 0.5], ["Y", "4h", 0, 0.1667, 0.5], ["S", "4i", 0.2353, 0, 0.7043], ["S", "8j", 0.2346, 0.3336, 0.7043]], "relaxed_in": "r²SCAN+rVV10", "starting_structure": "a calculated one from the Alexandria database"}, "ground_state": {"method": "r²SCAN+rVV10", "program": "our DFT code", "energy_above_hull_meV_per_atom": 0, "magnetic_order_without_4f_moments": "none"}, "notes_on_the_results": {"notes": ["Two bands meet at the valence top, to within 5 meV."]}, "run_times": {"this_property": ["Our DFT code, r²SCAN+rVV10 single point with band energies, 6 runs (12 atoms, 40 k-points): from 10 s (bands at 55 k-points) to 18 s (bands at 320 k-points) on 16 vCPUs (Intel Xeon), summing to 90 s.", "BoltzTraP2, band interpolation and Boltzmann transport (12 atoms, 6 bands, 721 irreducible k-points): 34 s on 4 vCPUs (AMD EPYC).", "Together these used 26 vCPU-minutes."]}}